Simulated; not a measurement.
{"formula": "K2NaTlF6", "space_group": "Fm-3m", "property": "large polarons", "method": {"name": "r²SCAN, by Fröhlich's model and Feynman's solution of it, from the band masses, the Born charges and the vibrations at Γ", "program": "dft", "known_error": "In our tests on six simple semiconductors and halides, the electrons' coupling lay within 20% of the value that follows from measurements in five (listed by Devreese, arXiv:cond-mat/0004497) and was half of it in CuCl (whose measured phonon we took from memory), and holes, edges of d or f bands and compounds of Pb, Bi or Po weren't tested."}, "notes": ["Spin–orbit coupling is left out. Where an edge is made of the levels of Tl, other than s levels, it can change that carrier's mass severalfold, and the other values change with the mass.", "Masses are in electron masses, at the polar phonons' energy from each band edge, and α is the Fröhlich coupling. The model leaves out short-range forces, which can trap a carrier whatever its α.", "The remaining notes are on the crystal's structure and ground state.", "A real form can lie above another if it is made at high pressure or temperature. DFT can also misrank two forms, as r²SCAN puts rutile above anatase, and hcp Co above bcc.", "The gap of a halide in r²SCAN is typically 25 to 35% too narrow, by our tests."], "caution": "Some of these results are doubtful; see the notes after them.", "values": {"electron_frohlich_coupling": null, "electron_polaron_binding_meV": null, "electron_polaron_mass_m_e": null, "hole_frohlich_coupling": null, "hole_polaron_binding_meV": null, "hole_polaron_mass_m_e": null, "mean_longitudinal_polar_phonon_meV": null}, "structure": {"cell": {"a": 8.694}, "sites": [["K", "8c", 0.25, 0.25, 0.25], ["Na", "4a", 0, 0, 0], ["Tl", "4b", 0.5, 0.5, 0.5], ["F", "24e", 0.2525, 0, 0]], "relaxed_in": "r²SCAN", "starting_structure": "a calculated one from the Materials Project"}, "ground_state": {"method": "r²SCAN", "program": "dft", "energy_above_hull_meV_per_atom": 21, "magnetic_order": "none"}, "notes_on_the_results": {"notes": ["A vibration at Γ is imaginary, at 91i cm⁻¹, so the crystal would distort. That vibration's kinetic energy is 100% F.", "ε∞ is 2.10. What follows is for the undistorted crystal, and leaves out any vibration that stays imaginary with the long wave's own field. By the others, 1/ε∞ − 1/ε₀, as a mean over directions, is 0.453. The longitudinal polar modes that screen most lie between 13 and 62 meV. One mean stands for them only roughly. Of all this, only ε∞ counts as a value.", "Electrons, at Γ: the conductivity mass is 0.74, and α uses ⟨√m⟩² = 0.74. Summed over the polar modes, α is 9.05, and with a mean phonon of 27 meV the length √(ħ/2mω) is 13.8 Å. The polaron is bound by 313 meV, and its mass is 48. The polaron's binding and mass are unsure, since so strongly coupled a carrier may well trap itself and hop, which a large polaron's model doesn't describe. None of these numbers for the electrons counts as a value, since the crystal would distort.", "Holes, at Γ: the conductivity mass is 9.5, and α uses ⟨√m⟩² = 15, over 2 bands. Summed over the polar modes, α is 40.29, and with a mean phonon of 27 meV the length √(ħ/2mω) is 3.1 Å. The polaron is bound by 4740 meV, and its mass is 1600000. With the band's anisotropy, the coupling is taken to add to the polaron's mass as α = 54.34 would in a round band. The bands' mixing, which is left out, would make the polaron heavier. By direction and band, the masses run from about 3.2 to 150 or more, so one mass stands for them only roughly. The polaron's binding and mass are unsure, since so strongly coupled a carrier may well trap itself and hop, which a large polaron's model doesn't describe. None of these numbers for the holes counts as a value, since the crystal would distort.", "The remaining notes are on the crystal's structure and ground state.", "Another structure of this formula, one from Alexandria in space group P2_1/c, lies 21 meV per atom below the crystal."]}, "run_times": {"this_property": ["r²SCAN DFPT Γ-point phonons, permittivity and Born charges with their ground state (10 atoms, 4×4×4 k-mesh, further k-points of its own for the field's response): 38 s on 4 vCPUs (AMD EPYC).", "r²SCAN single point with band energies (10 atoms, 4×4×4 k-mesh, bands at 49 k-points): 7 s on 4 vCPUs (AMD EPYC).", "Together these used 3.0 vCPU-minutes."]}}